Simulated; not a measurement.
{"formula": "La2Pd3PtAl2", "space_group": "P3m1", "property": "electric field gradients and quadrupole couplings", "method": {"name": "r²SCAN", "program": "our DFT code", "known_error": "These runs use's own PAW data, which differ from the ground state's."}, "notes": ["The gradients are for atoms at rest. Vzz is the tensor's principal value of largest size. A coupling is the size of eQVzz/h, for the isotope's tabulated quadrupole moment Q (Stone, IAEA, INDC(NDS)-0833, 2021). A site's number counts its element's sites in the structure's order.", "Spin–orbit coupling is left out, which can move the gradients at and beside Pt. In our tests it moved some heavy elements' by next to nothing, and Bi's in Bi₂Se₃ by over half.", "We haven't compared a gradient at Pt with measurement, so the known error doesn't cover it."], "values": {"sites": {"La1": {"Vzz_1e21_V_per_m2": -11.3, "asymmetry": 0.0, "isotope": "139La", "quadrupole_coupling_size_MHz": 56.1, "highest_NQR_line_MHz": 12.0}, "La2": {"Vzz_1e21_V_per_m2": -11.0, "asymmetry": 0.0, "isotope": "139La", "quadrupole_coupling_size_MHz": 54.9, "highest_NQR_line_MHz": 11.8}, "Pd1": {"Vzz_1e21_V_per_m2": 6.97, "asymmetry": 0.0, "isotope": "105Pd", "quadrupole_coupling_size_MHz": 111, "highest_NQR_line_MHz": 33.4}, "Pd2": {"Vzz_1e21_V_per_m2": 7.4, "asymmetry": 0.0, "isotope": "105Pd", "quadrupole_coupling_size_MHz": 118, "highest_NQR_line_MHz": 35.4}, "Pd3": {"Vzz_1e21_V_per_m2": 9.18, "asymmetry": 0.0, "isotope": "105Pd", "quadrupole_coupling_size_MHz": 146, "highest_NQR_line_MHz": 43.9}, "Pt": {"Vzz_1e21_V_per_m2": 22.0, "asymmetry": 0.0, "Vzz_axis": "along c"}, "Al1": {"Vzz_1e21_V_per_m2": 3.32, "asymmetry": 0.0, "isotope": "27Al", "quadrupole_coupling_size_MHz": 11.8, "highest_NQR_line_MHz": 3.53}, "Al2": {"Vzz_1e21_V_per_m2": 3.75, "asymmetry": 0.0, "isotope": "27Al", "quadrupole_coupling_size_MHz": 13.3, "highest_NQR_line_MHz": 3.99}}}, "structure": {"cell": {"a": 4.395, "c": 9.952}, "sites": [["La", "1a", 0, 0, 0], ["La", "1b", "1/3", "2/3", 0.4942], ["Pd", "1a", 0, 0, 0.3172], ["Pd", "1a", 0, 0, 0.6808], ["Pd", "1b", "1/3", "2/3", 0.8048], ["Pt", "1b", "1/3", "2/3", 0.1828], ["Al", "1c", "2/3", "1/3", 0.2404], ["Al", "1c", "2/3", "1/3", 0.7454]], "relaxed_in": "r²SCAN", "starting_structure": "a calculated one from the Open Quantum Materials Database"}, "ground_state": {"method": "r²SCAN", "program": "our DFT code", "energy_above_hull_meV_per_atom": 17, "magnetic_order": "none"}, "notes_on_the_results": {"notes": ["By Löwdin's projections in our DFT code, Pt's d orbitals hold 9.03 electrons, and dxy + dx²−y² − (dxz + dyz)/2 − dz² is −0.07, with z along the axis of Vzz. These counts move charge from anions to cations, so they compare only between sites with like neighbours, and to about 0.03 electron. A positive imbalance makes Vzz more positive, but uneven p orbitals, which aren't counted, often outweigh it.", "The gradient at Pd1, Pd2, Pd3 and Pt is what is left of large parts that cancel. In our repeats of gradients over 0.3 × 10²¹ V/m² that passed our other checks, our DFT code's and VASP's sizes differed by over a quarter at 3 of 36 sites of Pd.", "At La1, La2, Pd1, Pd2, Pd3, Al1 and Al2, a coarser mesh of k-points may change the gradient by up to a quarter, or by 0.04 × 10²¹ V/m² where it is small."]}, "run_times": {"this_property": ["Our DFT code, r²SCAN single point with electric field gradients (8 atoms, 3,087 k-points): 70 s on 4 vCPUs (Intel Xeon).", "Our DFT code, r²SCAN single point with electric field gradients on a coarser k-mesh as a check (8 atoms, 1,125 k-points): 85 s on 4 vCPUs (Intel Xeon).", "Our DFT code, r²SCAN single point (8 atoms, 605 k-points): 34 s on 4 vCPUs (AMD EPYC).", "Together these used 13 vCPU-minutes."]}}